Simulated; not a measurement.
{"formula": "CsCdRuBr6", "space_group": "C2", "property": "orbital make-up of the electronic states", "method": {"name": "r²SCAN+rVV10, with Löwdin's projections of the states", "program": "our DFT code", "known_error": "In our tests on 61 crystals, our DFT code and VASP agreed within 0.05 eV on a centre and 1 point on a share nine times in ten, but another choice of orbitals often changes a share by 10 to 60% of itself, and typically moves a centre by 0.1 eV, or by 0.3 for an early metal's d and 0.7 for a metal's p."}, "notes": ["Our DFT code projects the states on free atoms' orbitals, made orthogonal by Löwdin's method, and our own script averages over energy, so counts and shares are approximate.", "A shell's centre is the mean energy of the middle 80% of its filled states, over all its element's atoms, and its marks are the means around their 10% and 90% points. Its count includes its share of the bonds, so a formally empty shell has one too.", "In our tests against measurement (in arXiv:1505.05245 and arXiv:2007.11150), r²SCAN put the d states of Zn and Cd 1.6 to 3.2 eV too high.", "Energies are from the valence-band top, and states are counted down to −12 eV, or −17 for Cs 5p, Cd 4d and Br 4p. A shell may have gaps between its marks, so its centre is a mean and needn't be a level. Weight in a distant band can pull a mark far out, and the centre too.", "The shares of the highest filled and the lowest empty state are means over any states that are degenerate with them. Those within 0.3 eV can differ, since a flatter band nearby can outweigh that state.", "The rest of the states lies in shells that aren't named, such as most elements' outer s, or in no orbital, as between the atoms. Most metals' empty p shells aren't projected on, so their neighbours' counts and shares take in part of that weight.", "The empty d shell of Cs isn't projected on, so the other atoms' shares take in part of that weight.", "These states are calculated without spin–orbit coupling, which would split Br 4p and Cs 5p.", "The remaining notes are on the crystal's structure and ground state.", "Without a U, the gap in r²SCAN+rVV10 of a compound with moments on an open d shell can be several times too narrow.", "r²SCAN+rVV10 can choose the wrong magnetic order, or give one to a crystal that really has none."], "caution": "The crystal's structure or ground state is in some doubt; see the notes after the results.", "structure": {"cell": {"a": 17.412, "b": 11.737, "c": 6.879, "beta": 112.81}, "sites": [["Cs", "2a", 0, 0, 0], ["Cs", "2b", 0, 0.4771, 0.5], ["Cd", "4c", 0.2469, 0.8202, 0.7284], ["Ru", "4c", 0.2488, 0.1556, 0.7635], ["Br", "4c", 0.154, 0.292, 0.8465], ["Br", "4c", 0.1557, 0.1673, 0.38], ["Br", "4c", 0.1574, 0.6612, 0.8495], ["Br", "4c", 0.1581, 0.5074, 0.2941], ["Br", "4c", 0.1591, 0.9971, 0.8036], ["Br", "4c", 0.1617, 0.8084, 0.2992]], "relaxed_in": "r²SCAN+rVV10", "starting_structure": "a calculated one from the Alexandria database"}, "values": {"filled_shells": {"Cs 5p": {"electrons_per_atom": 6.0, "centre_eV": -7.93, "lower_mark_eV": -8.1, "upper_mark_eV": -7.8}, "Cd 4d": {"electrons_per_atom": 10.0, "centre_eV": -8.05, "lower_mark_eV": -8.2, "upper_mark_eV": -7.8}, "Ru 4d": {"electrons_per_atom": 6.7, "centre_eV": -2.15, "lower_mark_eV": -4.3, "upper_mark_eV": -0.1}, "Br 4p": {"electrons_per_atom": 5.5, "centre_eV": -2.68, "lower_mark_eV": -4.5, "upper_mark_eV": -1.2}}, "shares_within_0.3_eV_of_the_valence_band_top_percent": {"Ru 4d": 69, "Br 4p": 28, "the rest": 2}, "shares_within_0.3_eV_of_the_conduction_band_bottom_percent": {"Ru 4d": 78, "Br 4p": 20, "the rest": 3}, "shares_of_the_highest_filled_state_percent": {"Ru 4d": 68, "Br 4p": 31, "the rest": 1}, "shares_of_the_lowest_empty_state_percent": {"Ru 4d": 75, "Br 4p": 21, "the rest": 4}, "other_spins_edge_below_the_valence_band_top_eV": 0.33, "other_spins_edge_above_the_conduction_band_bottom_eV": 1.15, "top_and_bottom_have_opposite_spins": false}, "ground_state": {"method": "r²SCAN+rVV10", "program": "our DFT code", "energy_above_hull_meV_per_atom": 70, "magnetic_order": "ferromagnetic", "kind_of_order_is_decided_in_this_method": false}, "notes_on_the_results": {"notes": ["The highest energy at which Cs 5p holds most of the states is −7.83 eV, and the next band begins 2.65 eV above that.", "The remaining notes are on the crystal's structure and ground state.", "The crystal's relaxation began in space group P312 with 9 atoms in the primitive cell, and didn't keep that symmetry.", "The ground state leaves out spin–orbit coupling, which is strong on Ru, and can change or remove the moments, and with them the order and any gap."]}, "run_times": {"this_property": ["Our DFT code, r²SCAN+rVV10 single point with density of states (36 atoms, 3×3×3 k-mesh, 180-point k-mesh for the density of states, spin-polarised): 26 min on 16 vCPUs (Intel Xeon)."]}}